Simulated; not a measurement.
{"formula": "AgTi2Se4", "space_group": "P2/m", "property": "Bader charges", "method": {"name": "r²SCAN, with Bader's analysis of the density", "program": "our DFT code", "known_error": "In our tests on over 100 crystals, our DFT code's and VASP's mean charges of an element differed by 0.01 e in the median, and by about 0.3 e at most, in perchlorates, where our DFT code's match a calculation with all the electrons."}, "notes": ["A Bader charge is not an oxidation state: in a salt it's usually smaller, and in an alloy it also counts how the atoms share the space.", "Our own script averages the atoms' charges, and gives any maximum of the density on a bond between two like atoms of a non-metal or metalloid to those atoms.", "Electrons between the atoms, as in an electride, count as an atom's unless the density has a maximum there.", "The remaining notes are on the crystal's structure and ground state.", "Without a U, r²SCAN can turn an insulating sulfide or selenide with moments into a metal, as r²SCAN did GaV₄S₈ in our tests, though most such metals had no gap in HSE06 either."], "caution": "The crystal's structure or ground state is in some doubt; see the notes after the results.", "values": {"mean_charges_e": {"Ag": 0.45, "Ti": 1.67, "Se": -0.95}, "mean_basin_volumes_Å3": {"Ag": 18.9, "Ti": 10.0, "Se": 28.6}}, "structure": {"cell": {"a": 6.283, "b": 3.646, "c": 6.702, "beta": 91.49}, "sites": [["Ag", "1a", 0, 0, 0], ["Ti", "1c", 0, 0, 0.5], ["Ti", "1h", 0.5, 0.5, 0.5], ["Se", "2m", 0.3323, 0, 0.276], ["Se", "2n", 0.1764, 0.5, 0.7266]], "relaxed_in": "r²SCAN", "starting_structure": "a calculated one from the Alexandria database"}, "ground_state": {"method": "r²SCAN", "program": "our DFT code", "energy_above_hull_meV_per_atom": 44, "magnetic_order": "antiferromagnetic", "kind_of_order_is_decided_in_this_method": false}, "notes_on_the_results": {"notes": ["The remaining notes are on the crystal's structure and ground state.", "The magnetic order is undecided, since the lowest states are too close to rank with confidence. DFT often gives a metal weak moments that the real one lacks, so this one's may not be real."]}, "run_times": {"this_property": ["Our DFT code, r²SCAN single point with Bader charges (28 atoms, 150 k-points, spin-polarised): 1.9 min on 16 vCPUs (AMD EPYC)."]}}